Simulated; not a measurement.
{"formula": "Sc", "space_group": "P6_3/mmc", "property": "relaxed structure and formation energy", "method": {"name": "r²SCAN", "program": "dft", "known_error": "On elements in our tests, it missed measured volumes by 1.5% on average. Its competing phases and elements may have used any of our builds. Put on one zero, their energies agreed within 0.13 meV per atom in nine of ten, but about one magnetic run in fifty ended in another state."}, "notes": ["A learned potential took the relaxation's first steps, and DFT finished it. No distortion of lower symmetry was looked for, except any that an order of spins or orbitals brings, so the crystal may be unstable against one.", "The hull is built from a list of measured and predicted phases of these elements, in the same method. Most of those were relaxed by a learned potential and then loosely by DFT, which in a few left the potential's cell as it was.", "In our tests the cohesive energies of 22 transition metals missed by 0.4 eV per atom on average, and a compound carries its elements' errors in proportion.", "The states at the Fermi level are averaged over about 0.1 eV.", "A label such as Sc1 counts that element's sites, in the structure's order.", "A crystal with this formula and space group has been made, but this one began from another, predicted structure, and needn't have the same arrangement of atoms.", "r²SCAN can give a metal moments that are too large, or that the real one lacks, and can choose the wrong order."], "structure": {"cell": {"a": 3.28, "c": 10.751}, "sites": [["Sc", "2a", 0, 0, 0], ["Sc", "2c", "1/3", "2/3", 0.25]], "relaxed_in": "r²SCAN", "before_relaxation": {"source": "a calculated one from the Alexandria database", "space_group": "P6_3/mmc", "cell": {"a": 3.284, "c": 10.471}, "sites": [["Sc", "2a", 0, 0, 0], ["Sc", "2c", "1/3", "2/3", 0.25]]}}, "values": {"formation_energy_eV_per_atom": 0.034, "energy_above_hull_meV_per_atom": 34, "cohesive_energy_eV_per_atom": 3.99, "band_gap_eV": 0.0, "states_at_fermi_level_per_eV_per_atom": 1.06, "unenhanced_sommerfeld_coefficient_mJ_per_K2_per_mol_of_atoms": 2.5, "density_g_per_cm3": 2.98, "volume_Å3_per_atom": 25.03, "magnetic_order": "antiferromagnetic", "kind_of_order_is_decided_in_this_method": true, "net_moment_μB_per_formula_unit": 0.0, "dimensions_of_bonding": 3, "is_polar": false, "nearest_neighbours_Å": {"Sc–Sc": 3.28}, "neighbours": {"Sc1": "12 Sc (6 at 3.28 and 6 at 3.29 Å) [cuboctahedron]", "Sc2": "12 Sc (6 at 3.28 and 6 at 3.29 Å) [anticuboctahedron]"}}, "measured": ["Measured on Sc (α, hcp, P63/mmc): Sommerfeld coefficient 10.334 mJ/(K²·mol of atoms).", "Measured on Sc (phase not stated): band gap 0 eV (metallic, no gap).", "Measured on Sc (hcp, P63/mmc): cohesive energy 3.9 eV per atom.", "Measured on Sc (hex, P63/mmc): density 2.99 g/cm³.", "Measured on Sc (hcp, P63/mmc): density 3 g/cm³.", "Measured on Sc (hexagonal, P63/mmc): density 2.989 g/cm³.", "Measured on Sc (Fm-3m): volume 23.41 Å³/atom (diffraction)."], "notes_on_the_results": {"notes": ["The formation energy is relative to hcp Sc (ferromagnetic in r²SCAN, unlike the real metal; the moments lower that metal by about 40 meV per Sc atom).", "Another structure of this formula, a measured one (COD 9011704) in space group P6_3/mmc too but with its atoms arranged differently, lies 34 meV per atom below the crystal. That structure has a formation energy of 0.000 eV per atom and 25.0 Å³ per atom, and is listed with 2 atoms in its primitive cell. On its own mesh of k-points, that structure's gap is zero in r²SCAN."]}, "run_times": {"relaxation_and_ground_state": ["The learned potential PET-MAD, first guess at the structure, which DFT may not use (4 atoms): 12 s on 4 vCPUs (AMD EPYC).", "r²SCAN single point, 10 runs: from 6 s (4 atoms, 484 k-points, light settings) to 37 s (8 atoms, 216 k-points, spin-polarised, light settings) on 4 vCPUs (AMD EPYC), summing to 2.6 min.", "r²SCAN single point (16 atoms, 144 k-points, spin-polarised, light settings): 24 s on 16 vCPUs (AMD EPYC).", "r²SCAN relaxation, 2 runs (4 atoms, 484 k-points, spin-polarised, 4 steps): 20 to 25 s each on 4 vCPUs (AMD EPYC).", "r²SCAN relaxation, 2 runs (4 atoms, 2,800 k-points, spin-polarised, 4 steps): 18 to 27 s each on 16 vCPUs (AMD EPYC).", "r²SCAN single point with band energies (4 atoms, 2,800 k-points, bands at 184 k-points, spin-polarised): 19 s on 16 vCPUs (AMD EPYC).", "Together these used 38 vCPU-minutes."]}}